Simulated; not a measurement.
{"formula": "Ba6Au2NS", "space_group": "P2_1/c", "property": "plasma frequency and Fermi velocity", "method": {"name": "r²SCAN+rVV10", "program": "The DFT code and BoltzTraP2 26.3.1", "known_error": "In our tests on 28 metals, its plasma frequencies missed the measured ones by 13% in the median and were mostly too high, most of all in the magnets Fe and FeSn, at 1.7 and 2.6 times the measured."}, "notes": ["BoltzTraP2 interpolated the bands from 1728 irreducible k-points. The sums over the Fermi surface are at 300 K, without spin–orbit coupling. The plasma frequency is Drude's, unscreened. All electrons are taken to have one mean free path λ, which isn't calculated. Correlations that make electrons heavier are left out."], "values": {"plasma_frequency_eV": 1.63, "rms_fermi_velocity_1e5_m_per_s": 2.22, "resistivity_times_mean_free_path_1e-16_ohm_m2": 44.4, "lowest_plasma_frequency_eV": 1.52, "highest_plasma_frequency_eV": 1.81, "resistivity_times_mean_free_path_along_best_axis_1e-16_ohm_m2": 36.5, "resistivity_times_mean_free_path_along_worst_axis_1e-16_ohm_m2": 54.3}, "structure": {"cell": {"a": 7.645, "b": 8.23, "c": 13.32, "beta": 123.97}, "sites": [["Ba", "4e", 0.1248, 0.0387, 0.2335], ["Ba", "4e", 0.2289, 0.7073, 0.0602], ["Ba", "4e", 0.3493, 0.1766, 0.0529], ["Au", "4e", 0.2912, 0.0865, 0.753], ["N", "2a", 0, 0, 0], ["S", "2d", 0.5, 0, 0.5]], "relaxed_in": "r²SCAN+rVV10", "starting_structure": "a calculated one from the Alexandria database"}, "ground_state": {"method": "r²SCAN+rVV10", "program": "dft", "energy_above_hull_meV_per_atom": 70, "magnetic_order": "none"}, "notes_on_the_results": {"notes": ["The plasma frequency is 1.81 eV at 6° from a, 1.55 along b and 1.52 at 6° from the normal to the ab plane, with a root mean square of 1.63. On their own k-mesh, these sums have 0.72 states per eV and atom at the Fermi level.", "The resistivity times λ is 36.5 × 10⁻¹⁶ Ω m² at 5° from a, 46.0 along b and 54.3 at 5° from the normal to the ab plane, with a harmonic mean of 44.4."]}, "run_times": {"this_property": ["r²SCAN+rVV10 single point with band energies, 10 runs (20 atoms, 72 k-points): from 29 s (bands at 39 k-points) to 2.9 min (bands at 649 k-points) on 16 vCPUs, summing to 18 min.", "BoltzTraP2, band interpolation and Boltzmann transport, 5 runs (20 atoms): from 3 s (12 bands, 39 irreducible k-points) to 21 s (12 bands, 1,728 irreducible k-points) on 4 vCPUs (AMD EPYC), summing to 36 s.", "Together these used 4.9 vCPU-hours."]}}